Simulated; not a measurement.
{"formula": "BeS", "space_group": "F-43m", "property": "a calculation that gave no result", "of": {"calculation": "a search for hops in a learned potential", "settings": {"ion": "S", "by": "interstitial"}}, "method": {"name": "a search for hops in a learned potential, for the crystal as relaxed in r²SCAN", "program": "UPET 0.3.1, and the DFT code"}, "notes": ["The remaining notes are on the crystal's structure and ground state.", "The gap in r²SCAN is typically 20 to 30% too narrow, by our tests."], "structure": {"cell": {"a": 4.869}, "sites": [["Be", "4a", 0, 0, 0], ["S", "4c", 0.25, 0.25, 0.25]], "relaxed_in": "r²SCAN", "starting_structure": "a measured one from the Crystallography Open Database"}, "ground_state": {"method": "r²SCAN", "program": "dft", "energy_above_hull_meV_per_atom": 0, "magnetic_order": "none"}, "notes_on_the_results": {"notes": ["No barrier is given for interstitial S, since the learned potential PET-MAD lets the extra S bond to another, as a neutral atom would and an ion wouldn't, so it may have missed the ion's own hops. So DFT had no sound path to calculate. The search ran in the learned potential PET-MAD, in a supercell of 54 atoms that repeats every 10.3 Å, with the crystal's lattice held. The interstitial and its saddles were then relaxed again in a cell of 324 atoms (17.9 Å), whose energies are given. The potential has no notion of charge. The interstitial is a pair of S atoms 2.02 Å apart that share one S site. Energies are counted from the interstitial's lowest form. The lowest hops are one of 1.26 Å along ⟨110⟩, with its saddle at 0.00 eV; one in which 3 atoms move together, by 1.42, 1.04 and 1.01 Å, at 0.31 eV. Of 7 candidate hops, 6 were followed to a saddle, and 4 of those proved to be several hops in a row. As the potential relaxes them, without DFT, the hops that it followed to a saddle cross the crystal in all three directions at 0.31 eV. That figure doesn't count as a value. Every barrier, place, length and energy here, but the perfect crystal's, comes from structures that the learned potential relaxed and DFT didn't. In the supercell the potential has 0.20 eV for the saddle that limits its own easiest path, and on the same structures, with no atom moved, a second potential, PET-OMat, has 0.17 eV."]}, "run_times": {"this_calculation": ["The learned potential PET-MAD, relaxations and nudged elastic bands for an interstitial's hops (55 atoms, at least 6 paths, minima and saddles relaxed again with 325 atoms): 5.4 min on 16 vCPUs (AMD EPYC)."]}}